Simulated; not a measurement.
{"formula": "La(OH)2I", "space_group": "P2_1/m", "property": "electric field gradients and quadrupole couplings", "method": {"name": "r²SCAN", "program": "dft", "known_error": "In our tests on 74 crystals, 83 quadrupole couplings of various elements lay typically 10% from the measured ones, and within 25% four times in five, though small ones can be far off."}, "notes": ["The gradients are for atoms at rest. Vzz is the tensor's principal value of largest size. A coupling is the size of eQVzz/h, for the isotope's tabulated quadrupole moment Q (Stone, IAEA, INDC(NDS)-0833, 2021). A site's number counts its element's sites in the structure's order.", "Spin–orbit coupling is left out, which can move the gradients at and beside I. In our tests it moved some heavy elements' by next to nothing, and Bi's in Bi₂Se₃ by over half.", "Our tests had no ²H. Where water or a CH₃, NH₃ or NH₄ group turns, a measured coupling is an average, and can be far smaller.", "The remaining notes are on the crystal's structure and ground state.", "The gap in r²SCAN is typically 20 to 30% too narrow, by our tests.", "With spin–orbit coupling a gap in r²SCAN is usually too narrow, so it needn't be nearer the real one than the gap without."], "structure": {"cell": {"a": 6.574, "b": 4.114, "c": 7.638, "beta": 113.27}, "sites": [["La", "2e", 0.1961, 0.25, 0.3904], ["O", "2e", 0.0637, 0.25, 0.6492], ["O", "2e", 0.6036, 0.25, 0.4341], ["H", "2e", 0.1772, 0.25, 0.7774], ["H", "2e", 0.5992, 0.25, 0.3059], ["I", "2e", 0.7233, 0.25, 0.936]], "relaxed_in": "r²SCAN", "starting_structure": "a calculated one, made by putting other elements into a structure from the Materials Project or the Crystallography Open Database and relaxing it with the learned potential PET-OMat"}, "values": {"sites": {"La": {"Vzz_1e21_V_per_m2": 13.9, "asymmetry": 0.27, "isotope": "139La", "quadrupole_coupling_size_MHz": 69.0, "highest_NQR_line_MHz": 14.7}, "O1": {"Vzz_1e21_V_per_m2": 11.3, "asymmetry": 0.02, "isotope": "17O", "quadrupole_coupling_size_MHz": 6.97, "highest_NQR_line_MHz": 2.09}, "O2": {"Vzz_1e21_V_per_m2": 12.2, "asymmetry": 0.01, "isotope": "17O", "quadrupole_coupling_size_MHz": 7.54, "highest_NQR_line_MHz": 2.26}, "H1": {"Vzz_1e21_V_per_m2": 4.2, "asymmetry": 0.0, "isotope": "2H", "quadrupole_coupling_size_MHz": 0.291, "highest_NQR_line_MHz": 0.218}, "H2": {"Vzz_1e21_V_per_m2": 4.27, "asymmetry": 0.01, "isotope": "2H", "quadrupole_coupling_size_MHz": 0.295, "highest_NQR_line_MHz": 0.222}, "I": {"Vzz_1e21_V_per_m2": 13.4, "asymmetry": 0.21, "Vzz_axis": "at 46° to the line to its nearest atom, an H", "isotope": "127I", "quadrupole_coupling_size_MHz": 223, "highest_NQR_line_MHz": 66.2}}}, "ground_state": {"method": "r²SCAN", "program": "dft", "energy_above_hull_meV_per_atom": 0, "magnetic_order": "none"}, "notes_on_the_results": {"notes": ["By Löwdin's projections, I's p orbital along the axis of Vzz holds 1.75 electrons, and the two across it 1.84 each on average. These counts move charge from anions to cations, so they compare only between sites with like neighbours, and to about 0.03 electron. In our tests an imbalance of under 0.2 electron followed the gradient poorly."]}, "run_times": {"this_property": ["r²SCAN single point with electric field gradients (12 atoms, 200 k-points): 29 s on 4 vCPUs (Intel Xeon).", "r²SCAN single point (12 atoms, 200 k-points): 26 s on 4 vCPUs (Intel Xeon).", "Together these used 3.7 vCPU-minutes."]}}